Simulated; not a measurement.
{"film": "MoSi2", "face": "tetragonal MoSi₂(110)", "precursor": "MoI4", "co_reactants": ["SiH3CH3"], "about": "A calculated cycle of thermal atomic layer deposition (ALD), in growth on one face of the film itself, so it says nothing of nucleation on another material. Its values are calculated, and use a measurement only where they say so. The precursor and the process may never have been tried, and volatility wasn't calculated. * marks an adsorbed species, (g) a gas and (s) a solid. Formulas show which atoms are joined, and no multiple bonds.", "caveat": "In rev-vdW-DF2's tests of this slab with Cl, CO and an adatom, a finer k-mesh than the energies' moved an energy of adsorption by up to 0.005 eV (0.2%), a wider cell (where the site was the same) by 0.007 eV (0.3%), and more held layers by 0.04 eV (2.1%), where the percentages are of those energies' mean size. The film is taken to be this form of the crystal, though it may grow in another, or be amorphous.", "series": ["Thermal ALD on tetragonal MoSi₂(110) with SiH3CH3, in which the metal's precursor changes", "Thermal ALD on tetragonal MoSi₂(110) from MoI4, in which the co-reactant changes", "Thermal ALD from MoI4 and SiH3CH3, in which the film or its face changes"], "conditions": "MoI4 at 10 Pa for 2 s, then SiH3CH3 at 100 Pa for 10 s, each followed by 5 s in vacuum.", "method": {"slab": "The slab was cut from the crystal at rev-vdW-DF2's lattice (a = 3.215, c = 7.867 Å), and is 6.8 Å thick, with its lowest 50% of atoms held and Mo and Si outermost. In rev-vdW-DF2 its surface energy is 8% above that of the lowest face that was tried, (112), at chemical potentials midway between those of the film's equilibria with its two neighbouring solids.", "dft": "Plane-wave PAW DFT in our DFT code. Each adsorbed fragment and each step was calculated alone on a slab about 11 to 14 Å wide. Learned potentials proposed poses and paths, and rev-vdW-DF2 gave the structures and the adsorbates' harmonic vibrations. r²SCAN+rVV10, optB88-vdW and RPBE are single points on those. optB88-vdW is close kin to rev-vdW-DF2, so their agreement shows little. RPBE has no dispersion, and can leave a molecule unbound on those structures, which acts as a false barrier to its landing, so its kinetics means little for bulky precursors.", "network": "The steps were listed by rule: the loss of each ligand, the scissions of small fragments, chosen transfers of H and of ligands, and the ways to volatile products. A step outside that list may be faster. A metal complex or silane that any of our cycles doses is taken only in the pose in which it lands, even where a step makes it on the face. Some have a form that is lower by 0.2 to about 2 eV, so such a step can be far too slow. No step here joins C* to C2*, which can matter. ", "rates": "Harmonic transition-state theory, on the adsorbates' own modes less a saddle's lowest, with those under 50 cm⁻¹ raised to that, and ideal gases with their full entropy. There's no tunnelling, and equivalent paths count once. Diffusion and a molecule's landing in its adsorbed state are assumed to have no barrier. An atom joins or leaves a solid, with no barrier, as a bare adatom. On a flat face a lone one usually lies well above the solid, so the last ligand may leave more easily at a real step or island. A metal atom can also do so with one of the face's O, as at a kink, and in a further run with one halogen. Either can give etching, which may or may not be real. Where DFT's layers of a compound film's own elements, or of Al or Zn, gather into islands, atoms also pass straight between those and the solids, which can speed etching as well as growth, though a step's values are a lone adatom's. Other atoms first have to leave theirs.", "simulation": "Our own mean-field rate equations, with 15 sites a nm² and nothing fitted to measurements, ran from the clean face for up to 100 cycles. Residues can go on building up for thousands, so even a growth that isn't marked as still changing may later fall, or stop. By-products never return, one with a metal, Si or B but no C or H leaves no faster than its vapour pressure in that functional allows (where it isn't also a reactant, and the calculated solids and 100 Pa of O2 can make it up; RPBE's is often many powers of ten above the others', and can give false etching), and the face keeps its structure. In a cycle, residues stay on top and block the face, and a solid that their chemical potentials favour is only noted. The precursor was also run by itself, on the steps that all its cycles on this face share, and once more with its metal's carbides, nitrides, oxides and phosphides free to grow and one atomic layer of the film within reach. Any carbon of its own can also become graphite, with no barrier, in a third such run, and in no other. In those three its own O, and its N except on a nitride, are crowded as its other fragments are. No other solid has a surface of its own, so the model can miss the growth of an oxide that ends a real window. The cycles ended sooner only where they repeated exactly, or were very slow to integrate. Any others are marked as still changing if their deposit varied by over 5% plus 0.005 atoms a nm² in the last 30, unless they swing. A swing's mean can depend on the time steps. The metal and each calculated compound of the film's two elements can grow, with no barrier to nucleation or to mixing, though a bare metal atom reaches a compound only through its pure solid, and one atomic layer of the earlier film can react in each cycle, or in the whole of a reactant's run by itself. Many windows rest on that depth. Si or B that nothing takes up stays adsorbed, so its dose limits itself by assumption. Bare foreign adatoms that are under 1e-20 a site name no solid, unless the face also holds islands of them, or bare carbon chains.", "crowding": "A fragment's binding weakens as in DFT's layers of it, or of one with the same two or more atoms other than H, and steeply beyond the densest, which a small cell can make too sharp for a large ligand. Any other, and NH3, is raised by the layer's spreading pressure times its van der Waals footprint, and if it's volatile by at most its binding. Any attraction in DFT's layers is left out, unless single atoms gather into islands. A gas with a calculated vapour pressure counts as volatile above 1e-4 Pa, a sharp switch that can itself start or stop the growth. Only this cycle's own layers lend their curves, so another cycle on this face may crowd the same fragment differently. A molecule that may lie on top of the layer takes almost no room, so one that evaporates slowly can pile up past a layer. A metal complex's saddle is raised as its reactants are, and any other by the mean of its two sides. There are no hydrogen bonds between unlike species, so NH3 and H2O are hindered too much. In 5678 of our rev-vdW-DF2 calculations of a fragment or a saddle in a layer of another, made after this rule was chosen, the mean rise was 0.52 eV, and 0.80 eV by this rule, whose mean error was 0.50 eV (77% of the rises' mean size). 40% of those layers were of O, CO, Cl or F, and 75% on pure metals. A full layer can jam, since a step's products need their whole size in it, which can give a false lack of growth. Growth can be very sensitive to those sizes: making one residue 7% smaller cut one cycle's a hundredfold, and giving fragments that differ only in H their own sizes, in place of one, moved some onsets by over 200 K, in several functionals alike. The model also assumes that H crowds only H, that bare metal atoms crowd only each other, that a co-reactant's own O, N, halogen, Si, B, Al or Zn species crowd only each other (but for O beside a halide or oxide precursor), and that all the rest crowd each other. In DFT's layers those groups do crowd each other. The assumption stands in for a real layer's defects and for reactions on top of it, so the groups' amounts can add up to more than a real face holds. One further run has a single group."}, "checks_against_measurements": ["This model missed our pass mark against published processes (70% of each outcome right, and temperatures within 50 K, better than guessing their median and 75% in order). So did an earlier version, whose cases guided its changes. It ran at its own doses, on flat faces, and is fitted to no case, but wasn't built blind to any. Growth counted, self-limited or not, at any temperature that the paper tried, unless one foreign solid stayed favoured. The figures are rev-vdW-DF2's. Its new cases are too few for a pass. Of 6 processes that grew the metal, it grew it in 3, but all of those are just old cases with one more dose. In 6 that grew an oxide or a nitride, it grew no metal, but nothing else either. For 7 precursors, its temperatures of decomposition were a mean 219 K from the published ones (42% of the absolute temperature; +162 K with its sign), or 120 K (23%; +40 K) if their carbon can become graphite, against 85 K for guessing their median. Many of the published ones are only upper bounds, and one is disputed. On the old cases, which are no test of the changes, it grew the metal in 19 of the 24 that did (RPBE in 4, and rev-vdW-DF2 in 2 if every adsorbate crowds every other), and wrongly in 3 of the 11 that didn't. It was off by 78 K (16%; +58 K) in 18 lowest reported temperatures of growth, against 47 K for guessing, and by 267 K (50%; +255 K) in 8 of decomposition, or 126 K (24%; +37 K) with graphite, against 86 K. Temperatures outside 50 to 650 °C count as those ends, and without graphite 9 of the 15 precursors didn't decompose below 650 °C. Most of the processes that grew the metal burn the ligands of Ru, Rh or Ir, and none confirms the model's growth from a chloride, or of a silicide or an aluminide.", "The model also missed our pass mark on published processes for Co, Cu, Ni, Pt, W and four nitrides, with no silicide or aluminide among them. They were listed beforehand, but the model was then changed after runs on closely related cycles, and a few weren't calculated. In rev-vdW-DF2 it grew the metal in 13 of 15 that did (7 if every adsorbate crowds every other, and 4 in RPBE), though two of those were only a Cu precursor's own decomposition. The count stayed at 13 until more of nitrogen's steps were added, which made it 14, but that came after these results had been seen, so the gain is no test. It grew the metal in just 2 of 12 more that had been set aside as poorer tests. It grew a conducting nitride in 2 of 10 that did, and only from 450 °C. Of 28 that gave an oxide, another nitride or nothing, it wrongly grew the conductor in 11 (4 with that crowding), and nothing in 14. With O₂ or O₃ as the only co-reactant, all 12 processes of Co, Cu, Ni and W really gave oxides, but it gave the metal in 7. It was off by a mean 122 K (23% of the absolute temperature; +89 K with its sign) in 11 lowest reported temperatures of growth, most of all on the nitrides, against 79 K for guessing their median. In 11 temperatures of decomposition, many only bounds and none on Cu or Ni, it was off by 264 K (51%; +264 K), or 135 K (26%; +84 K) with graphite, against 66 K. Those figures count as 650 °C the 2 that didn't grow below that, and the 7 that didn't decompose (1 with graphite).", "Against the tabulated enthalpies of 26 whole reactions of 12 precursors (halides, carbonyls and RuO₄), for each molecule of precursor, the mean absolute error was 1.57 eV (47% of the mean size) in rev-vdW-DF2, 1.59 (47%) in r²SCAN+rVV10, 1.94 (57%) in optB88-vdW and 1.76 (52%) in RPBE. Every one was too far uphill in every method, so the methods' spread doesn't show this error. VASP repeated three of them in all but RPBE, and was a further 0.05 to 0.36 eV uphill (2% to 13% of the error). In rev-vdW-DF2, 93 differences between them of over 0.3 eV (5.1 on average) were 15% off, and 95% had the right sign. So rev-vdW-DF2 missed our pass mark (0.5 eV and 15%). For 3 that burn two precursors' ligands, the mean absolute error was 5.53 eV (8.9% of the mean size) in rev-vdW-DF2, 4.46 (7.1%) in r²SCAN+rVV10, 5.67 (9.1%) in optB88-vdW and 4.88 (7.8%) in RPBE. So rev-vdW-DF2 missed our pass mark (the same).", "Against 15 barriers of small molecules on Ru, Rh, Ir and NiAl, derived from measurements (three are those of functionals that match molecular beams, one of them RPBE), the mean absolute error was 0.41 eV (46% of the mean size) in rev-vdW-DF2, 0.50 (55%) in r²SCAN+rVV10, 0.35 (39%) in optB88-vdW and 0.16 (18%) in RPBE. On average rev-vdW-DF2 put the 7 from the gas 0.56 eV (77%) too low, the 5 splittings on the surface 0.29 eV (31%) too low and the 3 recombinations 0.28 eV (22%) too high. In rev-vdW-DF2, 29 differences between them of over 0.2 eV (0.87 on average) were 58% off, and 86% had the right sign. So rev-vdW-DF2 missed our pass mark (0.2 eV and 25%, with differences under 50% off and 85% right in sign). RPBE met it. Trends between faces are barely tested. No measured case had a halogen, a precursor or a large ligand, or was on Mo or a silicide.", "Against 9 binding energies of H, O and small molecules on Ru, Rh and Ir, derived from measurements, the mean absolute error was 0.33 eV (29% of the mean size) in rev-vdW-DF2, 0.49 (43%) in r²SCAN+rVV10, 0.33 (29%) in optB88-vdW and 0.29 (25%) in RPBE. In rev-vdW-DF2, all of them were too strong. RPBE's error is mostly that of NH₃ and two alkanes, which it binds too weakly or not at all. In rev-vdW-DF2, 7 differences between them of over 0.2 eV (0.61 on average) were 25% off, and 100% had the right sign. So rev-vdW-DF2 missed our pass mark (0.2 eV and 25%, with differences under 50% off and 85% right in sign). Trends between faces are barely tested. No measured case had a halogen, a precursor or a large ligand, or was on Mo or a compound."], "this_network": {"fragments": 48, "steps": {"with a saddle": 66, "with no saddle on their lowest proposed path": 5, "with an estimated top": 2, "dropped, since a fragment of theirs falls apart by itself": 1}, "layers": 11}, "how_steps_are_given": "Each functional's list is the reaction energy and the barrier (electronic, in eV), and log10 of the rate constant per second at 200, 300 and 400 °C. All are for the bare face, and count from reactants that lie apart, so crowding changes them. A rate is the constant times each reactant's coverage, and a landing's is for one site at its dose's pressure. The bonds and the prefactor are rev-vdW-DF2's, and the prefactor goes with the electronic barrier at 300 °C. The lists of fastest steps rank only scissions, chosen transfers and desorption, and not additions or most other reverse steps, which may be faster.", "cycle": {"simulation": "rev-vdW-DF2's at 400 °C", "outcome": "no growth of MoSi2, with solid C favoured", "route": "A closed route for one unit of film, which doesn't run at any useful rate. It's pieced together from the commonest steps in any of that simulation's cycles, with a preference for taking up a co-reactant and for ordinary by-products.", "net": {"reaction": "MoI4(g) + 10/3 SiH3CH3(g) → MoSi2(s) + 4/3 SiI3CH3(g) + 4 H2(g) + 2 CH4(g)", "electronic energy, and free energy at 200, 300 and 400 °C with each gas at 1 bar, in eV": {"rev-vdW-DF2": [-4.29, -5.46, -5.69, -5.93], "r²SCAN+rVV10": [-4.06, -5.23, -5.46, -5.7], "optB88-vdW": [-3.59, -4.76, -4.99, -5.24], "RPBE": [-3.46, -4.63, -4.86, -5.11]}, "agreement": "The functionals agree on the sign at 300 °C, where they differ by up to 0.83 eV, or 16% of its mean size.", "by_other_methods": {"about": "Enthalpy at 298 K, partly from measurement. The gases and the solid's free atoms are in each method, in Gaussians, with rev-vdW-DF2's vibrations. The atoms condense by their elements' measured enthalpies of sublimation (CRC Handbook, 2000), and a compound forms from its elements in rev-vdW-DF2. It has no spin–orbit coupling, whose lowering of a heavy atom would put deposition further downhill. No rate or simulation uses it. Against the tabulated enthalpies of 12 reductions of gaseous halides and oxides by H₂, the mean absolute error was 0.46 eV (20% of the mean size) in ωB97M-V, 0.55 (23%) in ωB97M(2) and 0.35 (15%) in CCSD(T). So ωB97M-V missed our pass mark (0.5 eV and 15%). On the 26 reactions by which the slabs' methods were checked, the mean absolute error was 0.72 eV (21% of the mean size) in ωB97M-V, 0.85 (25%) in ωB97M(2) and 0.32 (9.4%) in CCSD(T). On the 3 that burn ligands, the mean absolute error was 1.68 eV (2.7% of the mean size) in ωB97M-V, 1.68 (2.7%) in ωB97M(2) and 0.32 (2.1%) in CCSD(T) (on the 1 that gave a value). No scored case had Rh or Ir.", "enthalpy_at_25_°C_eV": {"CCSD(T)": -5.19, "ωB97M-V": -5.24, "ωB97M(2)": -4.71}}}, "doses": [{"dose": "MoI4", "sum": "MoI4(g) + 10/3 Si* → MoSi2(s) + 4/3 SiI3*", "steps": [{"step": "MoI4(g) → MoI4*", "rev-vdW-DF2": [-6.08, 0.0, 3.5, 3.5, 3.4], "r²SCAN+rVV10": [-6.12, 0.0, 3.5, 3.5, 3.4], "optB88-vdW": [-5.9, 0.0, 3.5, 3.5, 3.4], "RPBE": [-3.82, 0.0, 3.5, 3.5, 3.4]}, {"step": "MoI4* → MoI3* + I*", "rev-vdW-DF2": [0.32, 0.53, 7.4, 8.4, 9.1], "r²SCAN+rVV10": [0.51, 0.58, 6.9, 7.9, 8.7], "optB88-vdW": [0.26, 0.47, 8.1, 8.9, 9.5], "RPBE": [0.15, 0.5, 7.8, 8.7, 9.3], "bonds_at_the_saddle": "Mo–I 4.63 Å", "log10_prefactor": 13.1}, {"step": "MoI3* → MoI2* + I*", "rev-vdW-DF2": [0.29, 0.56, 6.4, 7.4, 8.1], "r²SCAN+rVV10": [0.29, 0.56, 6.4, 7.4, 8.1], "optB88-vdW": [0.26, 0.57, 6.3, 7.3, 8.1], "RPBE": [0.21, 0.57, 6.3, 7.4, 8.1], "bonds_at_the_saddle": "Mo–I 5.69 Å", "log10_prefactor": 12.4}, {"step": "MoI2* → MoI* + I*", "rev-vdW-DF2": [0.67, 0.78, 4.4, 5.9, 6.9], "r²SCAN+rVV10": [0.75, 0.94, 2.8, 4.5, 5.7], "optB88-vdW": [0.64, 0.76, 4.6, 6.0, 7.0], "RPBE": [0.61, 0.79, 4.4, 5.8, 6.8], "bonds_at_the_saddle": "Mo–I 3.81 Å", "log10_prefactor": 12.7}, {"step": "MoI* → Mo* + I*", "rev-vdW-DF2": [0.58, 0.71, 5.2, 6.5, 7.4], "r²SCAN+rVV10": [0.72, 0.86, 3.6, 5.2, 6.3], "optB88-vdW": [0.55, 0.69, 5.4, 6.7, 7.6], "RPBE": [0.57, 0.7, 5.3, 6.6, 7.5], "bonds_at_the_saddle": "Mo–I 3.88 Å", "log10_prefactor": 12.8}, {"step": "Si* + I* → SiI*", "times": "4/3", "note": "Its lowest proposed path had no saddle. Any further barrier is the height of a pose on that path over the lowest one.", "rev-vdW-DF2": [0.36, 0.39, 8.1, 8.8, 9.3], "r²SCAN+rVV10": [0.42, 0.42, 7.9, 8.7, 9.2], "optB88-vdW": [0.4, 0.44, 7.6, 8.4, 9.0], "RPBE": [0.36, 0.44, 7.6, 8.4, 9.0], "log10_prefactor": 12.3}, {"step": "SiI* + I* → SiI2*", "times": "4/3", "rev-vdW-DF2": [0.23, 0.24, 9.9, 10.4, 10.7], "r²SCAN+rVV10": [0.4, 0.4, 8.3, 9.0, 9.5], "optB88-vdW": [0.27, 0.28, 9.5, 10.0, 10.4], "RPBE": [0.38, 0.39, 8.3, 9.1, 9.6], "bonds_at_the_saddle": "I–Si 3.06 Å", "log10_prefactor": 12.5}, {"step": "SiI2* + I* → SiI3*", "times": "4/3", "rev-vdW-DF2": [0.27, 0.54, 6.8, 7.8, 8.5], "r²SCAN+rVV10": [0.19, 0.6, 6.2, 7.3, 8.1], "optB88-vdW": [0.27, 0.53, 6.9, 7.9, 8.6], "RPBE": [0.07, 0.56, 6.6, 7.6, 8.4], "bonds_at_the_saddle": "Si–I 2.93 Å", "log10_prefactor": 12.6}, {"step": "Mo* → Mo(s)", "reaction_energy_eV": {"rev-vdW-DF2": -1.89, "r²SCAN+rVV10": -2.04, "optB88-vdW": -1.8, "RPBE": -1.8}}, {"step": "5/3 Mo(s) + Si* → 1/3 Mo5Si3(s)", "times": "3/5", "reaction_energy_eV": {"rev-vdW-DF2": -0.68, "r²SCAN+rVV10": -0.79, "optB88-vdW": -0.56, "RPBE": -0.77}}, {"step": "1/7 Mo5Si3(s) + Si* → 5/7 MoSi2(s)", "times": "7/5", "reaction_energy_eV": {"rev-vdW-DF2": -0.23, "r²SCAN+rVV10": -0.28, "optB88-vdW": -0.11, "RPBE": -0.3}}]}, {"dose": "SiH3CH3", "sum": "4/3 SiI3* + 10/3 SiH3CH3(g) → 4/3 SiI3CH3(g) + 4 H2(g) + 2 CH4(g) + 10/3 Si*", "steps": [{"step": "SiI3* → SiI2* + I*", "times": "4/3", "rev-vdW-DF2": [-0.27, 0.27, 10.0, 10.5, 10.9], "r²SCAN+rVV10": [-0.19, 0.41, 8.5, 9.3, 9.8], "optB88-vdW": [-0.27, 0.26, 10.2, 10.6, 11.0], "RPBE": [-0.07, 0.49, 7.7, 8.6, 9.3], "bonds_at_the_saddle": "Si–I 2.93 Å", "log10_prefactor": 12.9}, {"step": "SiH3CH3(g) → SiH3CH3*", "times": "10/3", "rev-vdW-DF2": [-1.36, 0.0, 5.1, 5.0, 5.0], "r²SCAN+rVV10": [-1.48, 0.0, 5.1, 5.0, 5.0], "optB88-vdW": [-1.22, 0.0, 5.1, 5.0, 5.0], "RPBE": [-0.53, 0.0, 5.1, 5.0, 5.0]}, {"step": "SiH3CH3* → SiH2CH3* + H*", "times": "10/3", "rev-vdW-DF2": [0.03, 0.03, 12.7, 12.7, 12.8], "r²SCAN+rVV10": [0.13, 0.13, 11.6, 12.0, 12.3], "optB88-vdW": [-0.03, 0.01, 12.7, 12.7, 12.8], "RPBE": [-0.01, 0.02, 12.6, 12.7, 12.7], "bonds_at_the_saddle": "Si–H 2.31 Å", "log10_prefactor": 13.0}, {"step": "SiH2CH3* → SiHCH3* + H*", "times": "10/3", "rev-vdW-DF2": [-0.3, 0.24, 11.0, 11.4, 11.6], "r²SCAN+rVV10": [-0.38, 0.2, 11.4, 11.7, 11.9], "optB88-vdW": [-0.24, 0.28, 10.5, 11.0, 11.3], "RPBE": [-0.26, 0.29, 10.5, 10.9, 11.3], "bonds_at_the_saddle": "Si–H 2.77 Å", "log10_prefactor": 13.5}, {"step": "SiHCH3* → SiCH3* + H*", "times": "10/3", "note": "Its lowest proposed path had no saddle. Any further barrier is the height of a pose on that path over the lowest one.", "rev-vdW-DF2": [0.13, 0.13, 13.0, 13.1, 13.1], "r²SCAN+rVV10": [0.18, 0.18, 12.5, 12.9, 13.1], "optB88-vdW": [0.12, 0.12, 13.0, 13.1, 13.1], "RPBE": [0.14, 0.14, 12.9, 13.1, 13.1], "log10_prefactor": 14.3}, {"step": "SiI2* → SiI* + I*", "times": "4/3", "rev-vdW-DF2": [-0.23, 0.01, 12.2, 12.2, 12.2], "r²SCAN+rVV10": [-0.4, 0.0, 12.4, 12.3, 12.3], "optB88-vdW": [-0.27, 0.01, 12.2, 12.2, 12.2], "RPBE": [-0.38, 0.01, 12.2, 12.2, 12.2], "bonds_at_the_saddle": "I–Si 3.06 Å", "log10_prefactor": 12.3}, {"step": "SiCH3* → CH3* + Si*", "times": "2", "rev-vdW-DF2": [0.42, 1.05, 1.3, 3.2, 4.5], "r²SCAN+rVV10": [0.52, 1.22, -0.6, 1.7, 3.2], "optB88-vdW": [0.42, 1.06, 1.2, 3.1, 4.5], "RPBE": [0.72, 1.28, -1.1, 1.2, 2.8], "bonds_at_the_saddle": "C–Si 2.33 Å", "log10_prefactor": 12.4}, {"step": "SiI* → Si* + I*", "times": "4/3", "note": "Its lowest proposed path had no saddle. Any further barrier is the height of a pose on that path over the lowest one.", "rev-vdW-DF2": [-0.36, 0.03, 11.9, 12.0, 12.0], "r²SCAN+rVV10": [-0.42, 0.0, 12.3, 12.2, 12.2], "optB88-vdW": [-0.4, 0.04, 11.8, 11.9, 11.9], "RPBE": [-0.36, 0.08, 11.4, 11.5, 11.6], "log10_prefactor": 12.2}, {"step": "SiCH3* + I* → SiICH3*", "times": "4/3", "rev-vdW-DF2": [0.46, 0.47, 7.0, 7.9, 8.5], "r²SCAN+rVV10": [0.59, 0.61, 5.6, 6.7, 7.5], "optB88-vdW": [0.47, 0.48, 6.9, 7.8, 8.4], "RPBE": [0.59, 0.62, 5.5, 6.6, 7.4], "bonds_at_the_saddle": "Si–I 2.96 Å", "log10_prefactor": 12.0}, {"step": "SiICH3* + I* → SiI2CH3*", "times": "4/3", "note": "In DFT further bonds parted beyond its top.", "rev-vdW-DF2": [-0.2, 0.0, 13.0, 13.1, 13.0], "r²SCAN+rVV10": [-0.17, 0.0, 12.6, 12.6, 12.6], "optB88-vdW": [-0.16, 0.0, 13.0, 12.9, 12.8], "RPBE": [-0.11, 0.01, 12.4, 12.4, 12.4], "bonds_at_the_saddle": "Si–I 3.78 Å", "log10_prefactor": 13.1}, {"step": "SiI2CH3* + I* → SiI3CH3*", "times": "4/3", "rev-vdW-DF2": [0.71, 0.98, 1.4, 3.2, 4.5], "r²SCAN+rVV10": [0.71, 1.02, 1.0, 2.9, 4.2], "optB88-vdW": [0.66, 0.98, 1.4, 3.2, 4.5], "RPBE": [0.74, 1.04, 0.7, 2.6, 4.0], "bonds_at_the_saddle": "Si–I 3.70 Å", "log10_prefactor": 11.8}, {"step": "SiI3CH3* → SiI3CH3(g)", "times": "4/3", "rev-vdW-DF2": [2.92, 2.92, -12.6, -7.4, -3.7], "r²SCAN+rVV10": [2.82, 2.82, -11.5, -6.5, -3.0], "optB88-vdW": [2.94, 2.94, -12.8, -7.5, -3.8], "RPBE": [1.19, 1.19, 5.8, 7.8, 9.2], "log10_prefactor": 18.3}, {"step": "CH3* + H* → CH4*", "times": "2", "rev-vdW-DF2": [-0.41, 0.5, 8.0, 9.0, 9.7], "r²SCAN+rVV10": [-0.48, 0.52, 7.8, 8.8, 9.5], "optB88-vdW": [-0.44, 0.54, 7.6, 8.7, 9.4], "RPBE": [-0.66, 0.4, 9.1, 9.9, 10.5], "bonds_at_the_saddle": "C–H 1.67 Å", "log10_prefactor": 13.4}, {"step": "CH4* → CH4(g)", "times": "2", "rev-vdW-DF2": [0.24, 0.24, 11.4, 11.7, 11.9], "r²SCAN+rVV10": [0.28, 0.28, 11.0, 11.3, 11.5], "optB88-vdW": [0.25, 0.25, 11.3, 11.6, 11.8], "RPBE": [-0.14, 0.0, 13.0, 13.1, 13.1], "log10_prefactor": 13.8}, {"step": "2 H* → H2*", "times": "4", "rev-vdW-DF2": [-0.14, 0.15, 11.0, 11.3, 11.5], "r²SCAN+rVV10": [-0.21, 0.1, 11.5, 11.7, 11.8], "optB88-vdW": [-0.1, 0.22, 10.3, 10.7, 11.0], "RPBE": [-0.2, 0.11, 11.4, 11.6, 11.8], "bonds_at_the_saddle": "H–H 1.38 Å", "log10_prefactor": 12.6}, {"step": "H2* → H2(g)", "times": "4", "rev-vdW-DF2": [0.61, 0.61, 8.6, 9.6, 10.3], "r²SCAN+rVV10": [0.69, 0.69, 7.7, 8.9, 9.7], "optB88-vdW": [0.55, 0.55, 9.3, 10.1, 10.7], "RPBE": [0.38, 0.38, 11.1, 11.6, 12.0], "log10_prefactor": 15.0}]}]}, "competing_reactions": {"fastest_steps_of_each_reactant_and_ligand": {"MoI4*": [{"step": "MoI4* → MoI3* + I*", "values": "as above"}, {"step": "MoI4* + SiH3* → MoI3* + SiH3I*", "rev-vdW-DF2": [0.33, 0.52, 7.2, 8.2, 8.8], "r²SCAN+rVV10": [0.52, 0.52, 7.9, 8.7, 9.3], "optB88-vdW": [0.31, 0.52, 7.2, 8.1, 8.8], "RPBE": [0.22, 0.59, 6.5, 7.6, 8.3], "bonds_at_the_saddle": "Mo–I 3.50 Å, I–Si 3.00 Å", "log10_prefactor": 12.7}, {"step": "MoI4* + Si* → MoI3* + SiI*", "rev-vdW-DF2": [0.68, -0.1, 2.2, 3.8], "r²SCAN+rVV10": [0.93, 1.2, 0.0, 2.2, 3.8], "optB88-vdW": [0.66, 1.17, 0.3, 2.5, 4.1], "RPBE": [0.51, 1.0, 2.2, 4.1, 5.4], "bonds_at_the_saddle": "Mo–I 5.26 Å, I–Si 2.50 Å", "log10_prefactor": 12.8}, {"step": "MoI4* → MoI4(g)", "rev-vdW-DF2": [6.08, 6.08, -44.9, -33.8, -26.0], "r²SCAN+rVV10": [6.12, 6.12, -45.3, -34.1, -26.3], "optB88-vdW": [5.9, 5.9, -42.9, -32.2, -24.6], "RPBE": [3.82, 3.82, -20.8, -13.9, -9.1], "log10_prefactor": 19.7}], "SiH3CH3*": [{"step": "SiH3CH3* → SiH2CH3* + H*", "values": "as above"}, {"step": "SiH3CH3* → SiH3CH3(g)", "rev-vdW-DF2": [1.36, 1.36, 1.5, 4.0, 5.7], "r²SCAN+rVV10": [1.48, 1.48, 0.3, 3.0, 4.9], "optB88-vdW": [1.22, 1.22, 3.0, 5.3, 6.8], "RPBE": [0.53, 0.53, 10.3, 11.3, 12.0], "log10_prefactor": 16.0}, {"step": "SiH3CH3* → SiH3* + CH3*", "rev-vdW-DF2": [0.5, 1.11, -0.1, 2.0, 3.5], "r²SCAN+rVV10": [0.61, 1.2, -1.1, 1.2, 2.8], "optB88-vdW": [0.45, 1.12, -0.2, 1.9, 3.4], "RPBE": [0.59, -1.1, 1.2, 2.7], "bonds_at_the_saddle": "C–Si 2.30 Å", "log10_prefactor": 11.8}]}, "the_precursor_alone": {"about": "One dose and purge of the precursor on the clean face at 400 °C, in rev-vdW-DF2's simulation.", "gases_given_off_less_taken_up_per_nm2": {"MoI4(g)": -4.6, "I2(g)": 1.1, "I(g)": 0.072, "SiI4(g)": 0.066, "MoI3(g)": 0.053}, "left_on_each_nm2": {"SiI3*": 2.4, "MoI4*": 1.9, "SiI2*": 0.22, "MoI3*": 0.091}, "doubt": "For its gases to leave at 400 °C, the model's crowding has to weaken their binding: I2's by at least 1.3 eV. On a real face they may stay, or react in another way.", "one_of_its_routes": "MoI4(g) → MoI4*", "steps": [{"step": "MoI4(g) → MoI4*", "values": "as above"}]}, "by_thermodynamics": {"about": "Each reactant's most favourable overall reaction by itself or with the film, whatever its rate, among the calculated solids and this network's gases, by rev-vdW-DF2's free energy at 300 °C.", "MoI4": {"reaction": "8/7 MoSi2(s) + MoI4(g) → 3/7 Mo5Si3(s) + SiI4(g)", "electronic energy, and free energy at 200, 300 and 400 °C with each gas at 1 bar, in eV": {"rev-vdW-DF2": [-1.22, -1.12, -1.11, -1.08], "r²SCAN+rVV10": [-0.94, -0.85, -0.83, -0.81], "optB88-vdW": [-1.18, -1.09, -1.07, -1.05], "RPBE": [-0.91, -0.82, -0.8, -0.78]}, "agreement": "The functionals agree on the sign at 300 °C, where they differ by up to 0.31 eV, or 33% of its mean size."}, "SiH3CH3": {"reaction": "SiH3CH3(g) → SiC(s) + 3 H2(g)", "electronic energy, and free energy at 200, 300 and 400 °C with each gas at 1 bar, in eV": {"rev-vdW-DF2": [-0.01, -1.2, -1.38, -1.57], "r²SCAN+rVV10": [0.08, -1.11, -1.29, -1.48], "optB88-vdW": [0.03, -1.17, -1.35, -1.53], "RPBE": [0.6, -0.59, -0.77, -0.96]}, "agreement": "The functionals agree on the sign at 300 °C, where they differ by up to 0.61 eV, or 51% of its mean size."}}, "decomposition_in_the_gas": {"method": "Single points in Gaussian bases in our DFT code, on PBE0-D3(BJ) structures, for the single steps that a search with the learned potential OrbMol-v2 found likeliest. Saddles have transition-state theory's rates, and bonds that break without one a ceiling, from rejoining at every collision. The rates are for 10 Pa of the vapour in 100 Pa of N2, and are forward ones alone, so less is lost where the products rejoin. Surfaces, chains and routes of several steps aren't counted, and can be far faster. Against 5 measured rates of silanes' and aluminium alkyls' eliminations at high pressure, the rates were off by a mean factor of 18.1 in ωB97M-V, 19.8 in PBE0-D3(BJ) and 86.0 in r²SCAN-D4. As free-energy barriers, in ωB97M-V, 8 differences between them of over 0.2 eV (0.68 on average) were 29% off, and 100% had the right sign. So ωB97M-V missed our pass mark (tenfold, with differences under 50% off and 85% right in sign). No transition metal's rate was checked, nor the slowing at low pressure. These rates aren't in the simulation.", "MoI4": {"fastest_at_400_°C": "MoI4 → MoI3 + I", "doubts": ["Some of these results are doubtful; see the notes after them."], "log10 of a ceiling on the calculated channels' forward rate per second at 200, 300 and 400 °C": {"ωB97M-V": [-5.8, -2.7, -0.6], "PBE0-D3(BJ)": [-8.7, -5.0, -2.5], "r²SCAN-D4": [-10.2, -6.2, -3.5], "ωB97M(2)": [-9.8, -5.8, -3.2], "CCSD(T)": [-8.4, -4.8, -2.3]}, "notes_on_the_results": {"doubts": ["ωB97M-V's energy of MoI4 → MoI3 + I is 27 kJ/mol below CCSD(T)'s 251 (both electronic), so the main value is unsure."]}}, "SiH3CH3": {"fastest_at_400_°C": "SiH3CH3 → SiHCH3 + H2", "doubts": ["This molecule is one of the check's. At 915 °C and high pressure, ωB97M-V's rate for single molecules is 1.8 times too slow."], "log10 of the calculated channels' forward rate per second at 200, 300 and 400 °C": {"ωB97M-V": [-14.1, -9.2, -5.7], "PBE0-D3(BJ)": [-12.9, -8.2, -4.9], "r²SCAN-D4": [-12.6, -7.9, -4.7], "ωB97M(2)": [-15.1, -10.0, -6.4], "CCSD(T)": [-14.6, -9.5, -6.0]}}}}, "simulated_growth": {"about": "Simulated every 25 °C. Growth is the metal's atoms a nm² in the last cycle, and counts from 0.15. It's unlimited, as in chemical vapour deposition, if it's over 30 or if a dose of the precursor by itself still deposits over a quarter as much after 200 to 1,900 s of it, on the shared steps, which lack any traps or routes that this cycle's add. That deposit may then still be changing, by tenfold or more. What one reactant deposits otherwise is named at about that share, and etching is a net loss of the metal. Such rates assume an endless supply of gas. Self-limited growth needn't be saturated, since the cycle may clear the residues that stop a reactant by itself. A window is where growth is self-limited, the metal's share of the deposit is within 9 at.% of the film's, the precursor doesn't go on depositing with its residues, and no foreign solid is named. One is named only if it's favoured at the end of every dose (in unlimited growth, of the precursor's), among the elements and the incomplete set of compounds, nearly all binary, that were calculated. The face also has to hold over one atom a nm² of each of its foreign elements, even if only in whole ligands, so a solid may be favoured within a window too. Of several, the one that gains most for each of its atoms is named, though another may be more stable. Where the cycles swing, and no solid passes that test in all of them, one that passes it in over half of them is named. All four functionals put every checked deposition from a halide, a carbonyl or RuO4 too far uphill, by about half of its enthalpy's mean size, so a lack of growth, or etching, may be false even where they agree.", "doubt": "Any metal from the precursor by itself grows at this compound face's rates, though it would soon cover the face, so such growth may be false. MoI3 leaves as fast as its vapour pressure in the model allows at 400 to 475 °C in rev-vdW-DF2; 425 to 575 °C in r²SCAN+rVV10; 425 to 500 °C in optB88-vdW. That rate is an upper bound, and the pressure can be several powers of ten off, so any etching, onset or end of growth there is unsure. In rev-vdW-DF2 MoI4's dose is over 10,000 times its vapour pressure at 50 to 75 °C, so it would probably just condense there. The model doesn't let it, so any growth there may be false.", "rev-vdW-DF2": {"outcomes": {"50 to 650 °C": "no growth of MoSi2, with solid C favoured"}, "°C": [100, 150, 200, 250, 300, 350, 400], "Mo in a cycle": [0, 0, 0, 0, 0, 0, 0.01], "Si in a cycle": [0, 0, 0, 0, 0, 0.0094, 0.021], "Mo from the precursor alone": [0, 0, 0.023, 0, 0, 0.06, 0.59], "at_400_°C_where_the_cycles_give_no_growth": {"left_on_each_nm2": {"Si*": 14, "C2*": 7.5}, "most_limiting_step": "None was confirmed. Making 2 I* → I2(g) ten times faster both ways raises the growth a few cycles later from 0.01 to 0.039, the most of 18 tried that pile up no residue, but that gain fades. Over the last 20 of 200 more cycles the mean growth is 1.4e-08 with that haste, and 0.0043 without. No other step was followed so long."}}, "r²SCAN+rVV10": {"outcomes": {"50 to 650 °C": "no growth of MoSi2, with solid C favoured"}, "°C": [100, 150, 200, 250, 300, 350, 400], "Mo in a cycle": [0, 0, 0, 0, 0, 0, 0], "Si in a cycle": [0, 0, 0, 0, 0, 0, 0], "Mo from the precursor alone": [0, 0, 0, 0.011, 0.005, 0, 0.013], "at_400_°C_where_the_cycles_give_no_growth": {"left_on_each_nm2": {"Si*": 14, "C2*": 5.6}, "most_limiting_step": "I* → I(g), in the dose and purge of MoI4. Its barrier on the bare face is 2.90 eV. Made ten times faster both ways, it raises the growth a few cycles later from 0.00033 to 0.0038, the most of 18 tried that pile up no residue. Over the last 20 of 200 more cycles the mean growth is 0.0023 with that haste, and 0.00027 without."}}, "optB88-vdW": {"outcomes": {"50 to 650 °C": "no growth of MoSi2, with solid C favoured"}, "°C": [100, 150, 200, 250, 300, 350, 400], "Mo in a cycle": [0, 0, 0, 0, 0, 0.0065, 0.013], "Si in a cycle": [0, 0, 0, 0.0062, 0, 0.013, 0.025], "Mo from the precursor alone": [0, 0, 0.0076, 0, 0, 0.068, 0.65], "still_changing_in_the_last_cycle": "125 and 400 to 425 °C", "at_400_°C_where_the_cycles_give_no_growth": {"left_on_each_nm2": {"Si*": 14, "C2*": 7.9}, "most_limiting_step": "None was confirmed. Making 2 I* → I2(g) ten times faster both ways raises the growth a few cycles later from 0.012 to 0.033, the most of 20 tried that pile up no residue, but that gain fades. Over the last 20 of 200 more cycles the mean growth is 6.3e-07 with that haste, and 0.0051 without. No other step was followed so long."}}, "RPBE": {"outcomes": {"50 to 650 °C": "no growth of MoSi2, with solid C favoured"}, "°C": [100, 150, 200, 250, 300, 350, 400], "Mo in a cycle": [0, 0, 0, 0, 0, 0, 0], "Si in a cycle": [0, 0, 0, 0, 0, 0, 0], "Mo from the precursor alone": [0, 0, 0, 0.008, 0.24, 2.6, 24], "at_400_°C_where_the_cycles_give_no_growth": {"left_on_each_nm2": {"Si*": 14, "C2*": 5.6}, "most_limiting_step": "MoI2* → MoI* + I*, in the dose and purge of MoI4. Its barrier on the bare face is 0.79 eV. Made ten times faster both ways, it raises the growth a few cycles later from 5.5e-06 to 4.1e-05, the most of 21 tried that pile up no residue. Over the last 20 of 200 more cycles the mean growth is 3e-05 with that haste, and 4.3e-06 without."}}, "rev-vdW-DF2, if every adsorbate crowds every other": {"50 to 325 °C": "no growth of MoSi2", "350 to 400 °C": "no growth of MoSi2, with solid C favoured", "425 to 525 °C": "unlimited growth, with solid C favoured", "550 to 650 °C": "unlimited growth, off the film's composition, with solid C favoured"}, "rev-vdW-DF2, if a metal atom can join or leave the film with one halogen, as at a kink": {"50 to 650 °C": "no growth of MoSi2, with solid C favoured"}}, "one_simulated_cycle": {"about": "Cycle 100 of rev-vdW-DF2's simulation at 400 °C, on each nm². Only the largest amounts are given.", "doses": [{"dose": "MoI4", "gases_given_off_less_taken_up": {"MoI4(g)": -0.065, "MoI3(g)": 0.054, "I2(g)": 0.043, "I(g)": 0.0094}, "left_after_its_purge": {"Si*": 14, "C2*": 7.5}, "change_in_solids": {}}, {"dose": "SiH3CH3", "gases_given_off_less_taken_up": {"H2(g)": 0.051, "SiH3CH3(g)": -0.021, "CH3(g)": 0.0085}, "left_after_its_purge": {"Si*": 14, "C2*": 7.5}, "change_in_solids": {}}], "atoms_still_piling_up_in_each_cycle": {"C": 0.013}}, "simulated_window_up_to_400_°C": {"rev-vdW-DF2": "none", "r²SCAN+rVV10": "none", "optB88-vdW": "none", "RPBE": "none", "agreement": "No functional has one.", "rev-vdW-DF2, if every adsorbate crowds every other": "none", "rev-vdW-DF2, if a metal atom can join or leave the film with one halogen, as at a kink": "none"}}